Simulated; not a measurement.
{"formula": "CdIrAsO6", "space_group": "P-31c", "property": "magnetocrystalline anisotropy and orbital moments", "method": {"name": "r²SCAN with spin–orbit coupling, by second variation with a local stand-in for r²SCAN's exchange–correlation kernel in the spins' response", "program": "dft", "known_error": "On 20 ferromagnetic metals in our tests, given their measured structures and orders, it had the measured easy direction for 15 and the anisotropy constant within a factor of two for 10, but another order can reverse its sign."}, "notes": ["These values belong to the calculated collinear order, which may well not be the real one, and another order would have others.", "The finest k-mesh has 2,048 points, with 121 empty bands and a smearing of 0.1 eV.", "The remaining notes are on the crystal's structure and ground state.", "Without a U, r²SCAN can turn an insulating oxide or halide with moments into a metal.", "The magnetic orders were compared without spin–orbit coupling, which is strong on Ir, and can change which is lowest.", "r²SCAN can give a metal moments that are too large, or that the real one lacks, and can choose the wrong order."], "caution": "The crystal's structure or ground state is in some doubt; see the notes after the results.", "values": {"anisotropy_constant_MJ_per_m3": null}, "structure": {"cell": {"a": 5.047, "c": 9.566}, "sites": [["Cd", "2b", 0, 0, 0], ["Ir", "2c", "1/3", "2/3", 0.25], ["As", "2d", "2/3", "1/3", 0.25], ["O", "12i", 0.0162, 0.3764, 0.6429]], "relaxed_in": "r²SCAN", "starting_structure": "a calculated one from the Alexandria database"}, "ground_state": {"method": "r²SCAN", "program": "dft", "energy_above_hull_meV_per_atom": 49, "magnetic_order": "antiferromagnetic"}, "notes_on_the_results": {"notes": ["None of the figures below is given as a value, since it is an oxide or a halide that comes out as a metal, which is often false and then spoils the anisotropy.", "Spin–orbit coupling is added to the collinear state by second variation. In r²SCAN the spin moments within atomic spheres are Ir ±0.77, O ±0.12 μB.", "The spins come out lying in the plane at right angles to c. Along c they cost 34.21 meV per magnetic atom more, so K = −51.96 MJ/m³, to within about 3.14 from the k-points and their smearing.", "Orbital moments within atomic spheres, in second variation, with the spins along c and then along [1 −1 0], and positive where parallel to the atom's spin: Ir 0.108 and 0.264; O 0.007 and 0.011 μB.", "In the calculated order, spins are parallel out to 5.05 Å, and opposed in all of the Ir–Ir pairs at 5.60 Å and in all at 7.54 Å. The real crystal's pattern can be another.", "The remaining notes are on the crystal's structure and ground state.", "The Ir ions lie on a symmetry axis and, by a rough count from the net moment, may have their d level partly filled. Uniform strains that split it led to no clearly lower state, but no run started from a Jahn–Teller distortion that alternates from ion to ion. So r²SCAN could have missed a gap that needs such a distortion, or an order of the orbitals or charges.", "Spin–orbit coupling takes the ground state's density of states at the Fermi level from 0.17 to 0.24 per eV per atom.", "By the formula's charges, its Ir has four 5d electrons, and in an octahedron spin–orbit coupling usually leaves such an ion with no moment (J = 0). So the real crystal may well have no moments on Ir, and no order of them. In our tests K₂OsBr₆ and Ba₂YIrO₆ kept their moments even with the coupling, though both are really non-magnetic (Warzanowski et al., doi:10.1103/PhysRevB.108.125120, 2023; and Hammerath et al., arXiv:1707.06027, 2017)."]}, "run_times": {"this_property": ["r²SCAN single point with force-theorem magnetic anisotropy, 2 runs (18 atoms, 256 k-points, spin-polarised): 36 s and 2.1 min (2,048-point k-mesh for the non-self-consistent bands) on 16 vCPUs (AMD EPYC).", "pymatgen, Ewald sums of magnetic dipoles: 1 s on 4 vCPUs (Intel Xeon).", "Together these used 44 vCPU-minutes."]}}